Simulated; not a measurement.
{"formula": "RbLuSe2", "space_group": "R-3m", "property": "Seebeck coefficient against doping and temperature", "of": {"carriers": "holes"}, "method": {"name": "Boltzmann equation at a constant relaxation time, on r²SCAN's bands with spin–orbit coupling and without rVV10", "program": "The DFT code and BoltzTraP2 26.3.1", "known_error": "In our only tests with gaps over 1 eV in r²SCAN, on three oxides and TiCoSb, whose gaps reach 2.2 eV, it fell short of all 14 measured coefficients, typically by a third."}, "notes": ["BoltzTraP2 interpolated the bands from 298 k-points that symmetry leaves distinct, and misses further points near the edges by about 1 meV.", "Each mass is that of one parabolic band with as many holes and the same conductivity or Seebeck coefficient.", "The values without an axis are for grains of all orientations side by side.", "While one sign of carrier conducts, the coefficient depends on how the relaxation time changes with energy, and not on its length. The second set of values has scattering in proportion to the density of states, which in doped crystals missed measurements by more, nearly always falling short, and sometimes had the wrong sign.", "The highest power factor is sought among the dopings of 10¹⁷ to 10²¹ per cm³ that give the coefficient the carriers' own sign, and leave the Fermi level within 0.5 eV of the gap.", "Doping only moves the Fermi level in the static crystal's bands, which is crude at 10²¹ per cm³. Phonon drag and polarons are left out, and whether the crystal can be so doped or so heated isn't calculated.", "The remaining notes are on the crystal's structure and ground state.", "The gap in r²SCAN+rVV10 is typically 20 to 30% too narrow, by our tests."], "values": {"net_doping_per_cm3": [1e+18, 1e+19, 1e+20, 1e+21], "seebeck_coefficient_microvolt_per_K": {"300 K": [440, 249, 100, 33], "600 K": [549, 353, 175, 65], "900 K": [617, 420, 233, 97]}, "seebeck_coefficient_with_scattering_by_density_of_states_microvolt_per_K": {"300 K": [367, 179, 44, 1], "600 K": [470, 275, 103, 7], "900 K": [534, 337, 152, 22]}, "seebeck_coefficient_by_axis_microvolt_per_K": {"a": {"300 K": [441, 250, 101, 32], "600 K": [550, 354, 175, 63], "900 K": [617, 420, 232, 94]}, "c": {"300 K": [420, 228, 70, 48], "600 K": [533, 338, 173, 97], "900 K": [631, 435, 258, 141]}}, "conductivity_over_relaxation_time_1e18_per_ohm_m_s": {"300 K": [0.053, 0.52, 4.2, 23], "600 K": [0.041, 0.4, 3.6, 22], "900 K": [0.033, 0.33, 3.0, 21]}, "conductivity_over_relaxation_time_by_axis_1e18_per_ohm_m_s": {"a": {"300 K": [0.076, 0.73, 6.0, 33], "600 K": [0.059, 0.58, 5.1, 31], "900 K": [0.047, 0.47, 4.3, 29]}, "c": {"300 K": [0.008, 0.076, 0.48, 3.5], "600 K": [0.0051, 0.05, 0.4, 3.4], "900 K": [0.0041, 0.04, 0.37, 3.4]}}, "fermi_level_below_the_valence_band_top_eV": {"300 K": [-0.07, 0.0, 0.09, 0.33], "600 K": [-0.2, -0.08, 0.06, 0.31], "900 K": [-0.37, -0.19, 0.01, 0.29]}, "conductivity_mass_in_electron_masses": {"300 K": [0.53, 0.55, 0.68, 1.2], "600 K": [0.69, 0.7, 0.79, 1.3], "900 K": [0.86, 0.87, 0.93, 1.4]}, "seebeck_mass_in_electron_masses": {"300 K": [0.66, 0.68, 0.77, 1.1], "600 K": [0.77, 0.78, 0.83, 1.1], "900 K": [0.87, 0.88, 0.91, 1.2]}, "highest_power_factor_over_relaxation_time_1e10_W_per_m_K2_s": {"300 K": 4.3, "600 K": 11, "900 K": 20}, "doping_at_that_power_factor_per_cm3": {"300 K": 6e+19, "600 K": 2e+20, "900 K": 5e+20}, "seebeck_coefficient_at_that_power_factor_microvolt_per_K": {"300 K": 130, "600 K": 141, "900 K": 133}, "gap_of_these_bands_eV": 2.15}, "structure": {"cell": {"a": 4.113, "c": 23.645}, "sites": [["Rb", "3a", 0, 0, 0], ["Lu", "3b", 0, 0, 0.5], ["Se", "6c", 0, 0, 0.2314]], "relaxed_in": "r²SCAN+rVV10", "starting_structure": "a measured one from the Crystallography Open Database"}, "ground_state": {"method": "r²SCAN+rVV10", "program": "dft", "energy_above_hull_meV_per_atom": 0, "magnetic_order": "none"}, "notes_on_the_results": {"notes": ["The bands have a gap of 2.15 eV, against a gap of 2.30 eV without spin–orbit coupling.", "Within 0.3 eV of their top, the valence bands have maxima at Γ (one valley) and at Γ (one valley, 0.19 eV lower)."]}, "run_times": {"this_property": ["r²SCAN single point, 2 runs (4 atoms): 4 s (100 k-points) and 7 s (392 k-points) on 4 vCPUs (AMD EPYC).", "r²SCAN single point with band energies, 2 runs (4 atoms, 100 k-points): 6 s (bands at 20 k-points) and 7 s (bands at 68 k-points) on 4 vCPUs (AMD EPYC).", "r²SCAN+SOC single point with band energies (4 atoms, 100 k-points, bands at 48 k-points): 19 s on 4 vCPUs (AMD EPYC).", "r²SCAN+SOC single point with band energies, 2 runs (4 atoms, 100 k-points): 6 s (bands at 141 k-points) and 12 s (bands at 149 k-points) on 16 vCPUs (AMD EPYC).", "BoltzTraP2, band interpolation and Boltzmann transport (4 atoms, 4 bands, 298 irreducible k-points): 7 s on 4 vCPUs (Intel Xeon).", "BoltzTraP2, band interpolation and search for valleys (4 atoms, 4 bands, 298 irreducible k-points): 4 s on 4 vCPUs (Intel Xeon).", "Together these used 8.4 vCPU-minutes."]}}